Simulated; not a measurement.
{"formula": "Hf3Zn2", "space_group": "P4/mmm", "property": "plasma frequency and Fermi velocity", "method": {"name": "r²SCAN", "program": "The DFT code and BoltzTraP2 26.3.1", "known_error": "In our tests on 28 metals, its plasma frequencies missed the measured ones by 13% in the median and were mostly too high, most of all in the magnets Fe and FeSn, at 1.7 and 2.6 times the measured."}, "notes": ["BoltzTraP2 interpolated the bands from 1848 irreducible k-points. The sums over the Fermi surface are at 300 K, without spin–orbit coupling. The plasma frequency is Drude's, unscreened. All electrons are taken to have one mean free path λ, which isn't calculated. Correlations that make electrons heavier are left out."], "structure": {"cell": {"a": 3.254, "c": 17.603}, "sites": [["Hf", "1a", 0, 0, 0], ["Hf", "1d", 0.5, 0.5, 0.5], ["Hf", "2g", 0, 0, 0.1887], ["Hf", "2g", 0, 0, 0.3811], ["Zn", "2h", 0.5, 0.5, 0.094], ["Zn", "2h", 0.5, 0.5, 0.2833]], "relaxed_in": "r²SCAN", "starting_structure": "a calculated one from the Alexandria database"}, "values": {"plasma_frequency_eV": 2.74, "rms_fermi_velocity_1e5_m_per_s": 3.32, "resistivity_times_mean_free_path_1e-16_ohm_m2": 24.6, "lowest_plasma_frequency_eV": 1.25, "highest_plasma_frequency_eV": 3.24, "resistivity_times_mean_free_path_along_best_axis_1e-16_ohm_m2": 18.4, "resistivity_times_mean_free_path_along_worst_axis_1e-16_ohm_m2": 75.4}, "ground_state": {"method": "r²SCAN", "program": "dft", "energy_above_hull_meV_per_atom": 34, "magnetic_order": "none"}, "notes_on_the_results": {"notes": ["The plasma frequency is 3.24 eV in the ab plane and 1.25 along c, with a root mean square of 2.74. On their own k-mesh, these sums have 0.49 states per eV and atom at the Fermi level.", "The resistivity times λ is 18.4 × 10⁻¹⁶ Ω m² in the ab plane and 75.4 along c, with a harmonic mean of 24.6."]}, "run_times": {"this_property": ["r²SCAN single point with band energies (10 atoms, 288 k-points, bands at 56 k-points): 23 s on 4 vCPUs (Intel Xeon).", "r²SCAN single point with band energies, 8 runs (10 atoms, 288 k-points): from 12 s (bands at 128 k-points) to 54 s (bands at 1,848 k-points) on 16 vCPUs, summing to 3.2 min.", "BoltzTraP2, band interpolation and Boltzmann transport, 5 runs (10 atoms, 8 bands): from 3 s (56 irreducible k-points) to 21 s (1,848 irreducible k-points) on 4 vCPUs (Intel Xeon), summing to 40 s.", "Together these used 55 vCPU-minutes."]}}